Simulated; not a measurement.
{"formula": "SrMg30FeO32", "space_group": "P4/mmm", "property": "relaxed structure and formation energy", "method": {"name": "r²SCAN+U (U = 2.5 eV on Fe)", "program": "dft", "known_error": "On oxides and halides with a U in our tests, it missed measured formation enthalpies by 0.03 eV per atom and volumes by 1% on average. Its competing phases and elements may have used any of our builds. Put on one zero, their energies agreed within 0.13 meV per atom in nine of ten, but about one magnetic run in fifty ended in another state."}, "notes": ["A learned potential took the relaxation's first steps, and DFT finished it. No distortion of lower symmetry was looked for, except any that an order of spins or orbitals brings, so the crystal may be unstable against one.", "The hull is built from a list of measured and predicted phases of these elements, in the same method. Most of those were relaxed by a learned potential and then loosely by DFT, which in a few left the potential's cell as it was.", "The energies of the metals with a U, and of O₂, F₂ and Cl₂, each have a shift that is fitted to measured formation enthalpies.", "A label such as Mg1 counts that element's sites, in the structure's order.", "The formation energy is relative to fcc Sr (ferromagnetic in r²SCAN, unlike the real metal; the moments lower that metal by about 8 meV per Sr atom), hcp Mg, Fe's fitted energy and O₂'s fitted energy.", "In our tests on oxides, the gap in r²SCAN with a U missed measured ones by 0.5 eV on average, and was about as often too wide as too narrow.", "r²SCAN+U can choose the wrong magnetic order, or give one to a crystal that really has none."], "caution": "Some of these results are doubtful; see the notes after them.", "structure": {"cell": {"a": 8.518, "c": 8.484}, "sites": [["Sr", "1a", 0, 0, 0], ["Mg", "1c", 0.5, 0.5, 0], ["Mg", "1d", 0.5, 0.5, 0.5], ["Mg", "2e", 0, 0.5, 0.5], ["Mg", "2f", 0, 0.5, 0], ["Mg", "4j", 0.2552, 0.2552, 0], ["Mg", "4k", 0.2501, 0.2501, 0.5], ["Mg", "8s", 0.257, 0, 0.255], ["Mg", "8t", 0.2508, 0.5, 0.2509], ["Fe", "1b", 0, 0, 0.5], ["O", "2g", 0, 0, 0.2697], ["O", "2h", 0.5, 0.5, 0.2506], ["O", "4i", 0, 0.5, 0.2524], ["O", "4l", 0.2702, 0, 0], ["O", "4m", 0.2608, 0, 0.5], ["O", "4n", 0.2539, 0.5, 0], ["O", "4o", 0.2519, 0.5, 0.5], ["O", "8r", 0.2494, 0.2494, 0.2498]], "relaxed_in": "r²SCAN+U (U = 2.5 eV on Fe)", "before_relaxation": {"source": "a calculated one from the Materials Project", "space_group": "P4/mmm", "cell": {"a": 8.614, "c": 8.595}, "sites": [["Sr", "1a", 0, 0, 0], ["Mg", "1c", 0.5, 0.5, 0], ["Mg", "1d", 0.5, 0.5, 0.5], ["Mg", "2e", 0, 0.5, 0.5], ["Mg", "2f", 0, 0.5, 0], ["Mg", "4j", 0.255, 0.255, 0], ["Mg", "4k", 0.2499, 0.2499, 0.5], ["Mg", "8s", 0.2565, 0, 0.2548], ["Mg", "8t", 0.2503, 0.5, 0.2505], ["Fe", "1b", 0, 0, 0.5], ["O", "2g", 0, 0, 0.2689], ["O", "2h", 0.5, 0.5, 0.2503], ["O", "4i", 0, 0.5, 0.2527], ["O", "4l", 0.2695, 0, 0], ["O", "4m", 0.2595, 0, 0.5], ["O", "4n", 0.2536, 0.5, 0], ["O", "4o", 0.2512, 0.5, 0.5], ["O", "8r", 0.249, 0.249, 0.2495]]}}, "values": {"formation_energy_eV_per_atom": -2.954, "energy_above_hull_meV_per_atom": 49, "band_gap_eV": 3.25, "density_g_per_cm3": 3.74, "volume_Å3_per_atom": 9.62, "magnetic_order": "ferromagnetic", "kind_of_order_is_decided_in_this_method": false, "net_moment_μB_per_formula_unit": 4.0, "dimensions_of_bonding": 3, "is_polar": false, "nearest_neighbours_Å": {"Fe–O": 1.95, "Mg–O": 1.96, "Sr–O": 2.29}, "neighbours": {"Sr": "6 O (2 at 2.29 and 4 at 2.30 Å) [SrO₆ octahedron]", "Mg1, Mg2 and Mg3": "6 O at 2.04 to 2.15 Å [MgO₆ octahedron]", "Mg4": "6 O (2 at 1.96, 2 at 2.14 and 2 at 2.16 Å) [MgO₆ octahedron, uneven bonds]", "Mg5, Mg6, Mg7 and Mg8": "6 O at 2.07 to 2.19 Å [MgO₆ octahedron, angles 86 to 97°]", "Fe": "6 O (2 at 1.95 and 4 at 2.22 Å, the nearest two 180° apart) [FeO₆ octahedron, uneven bonds]", "O1": "1 Fe at 1.95 Å, 4 Mg at 2.19 Å and 1 Sr at 2.29 Å", "O2, O3, O6, O7 and O8": "6 Mg at 2.07 to 2.16 Å", "O4": "5 Mg (1 at 1.96, 2 at 2.17 and 2 at 2.18 Å) and 1 Sr at 2.30 Å", "O5": "5 Mg (1 at 2.04, 2 at 2.08 and 2 at 2.13 Å) and 1 Fe at 2.22 Å"}, "shortest_distances_of_other_pairs_Å": {"Mg–Mg": 2.93, "Mg–Fe": 3.01, "Sr–Mg": 3.07}, "lowest_mixture_of_other_formulas": [{"formula": "MgO", "space_group": "Fm-3m", "share_of_atoms": 0.938, "formation_energy_eV_per_atom": -3.047, "structure_is_from": "the Materials Project"}, {"formula": "Sr3Fe2O6", "space_group": "I4/mmm", "share_of_atoms": 0.057, "formation_energy_eV_per_atom": -2.55, "structure_is_from": "the Materials Project"}, {"formula": "Fe", "share_of_atoms": 0.005}], "energy_above_that_mixture_meV_per_atom": 49}, "notes_on_the_results": {"notes": ["Another state ties with parallel spins, which are shown by convention.", "Through its 6 O, Sr shares edges with 12 Mg, and corners with 4 Mg and 2 Fe. Through its 6 O, each Mg shares edges with 0 to 1 Sr, 10 to 12 Mg and 0 to 1 Fe, and corners with 0 to 2 Sr, 4 to 6 Mg (Mg–O–Mg 173 to 180°) and 0 to 2 Fe. Through its 6 O, Fe shares edges with 12 Mg, and corners with 2 Sr and 4 Mg.", "No other structure of this formula was found to lie lower.", "The lowest calculated mixture of competing phases rests on the fitted energy of Fe, with which that metal's compounds are usually off by 0.1 eV for each of its atoms, and seldom by over 0.3. Alloys and other metal-rich compounds of Fe are left out in r²SCAN+U, and one of them might lower the mixture.", "The magnetic order is undecided, since the lowest states are too close to rank with confidence. The spins lie 8.5 Å or more apart and hardly couple, so they would be paramagnetic at all but the lowest temperatures.", "Occupations of the d shells' natural orbitals, out of 1 for each spin, with U = 2.5 eV on Fe: Fe, majority 1.00 × 4, 0.99 and minority 0.99, 0.16, 0.08, 0.05 × 2.", "The electrons with a U may settle in several states, and this is the lowest that a search found in this cell.", "Whether the band gap is direct is left open, since the calculated cell is nearly 32 copies of a smaller one, whose bands it folds together."]}, "run_times": {"relaxation_and_ground_state": ["The learned potential PET-OMat, first guess at the structure, which DFT may not use (64 atoms): 13 s on 4 vCPUs (AMD EPYC).", "r²SCAN+U single point, 13 runs (spin-polarised): from 17 s (64 atoms, 3×3×3 k-mesh, light settings) to 84 s (128 atoms, 3×3×3 k-mesh) on 16 vCPUs, summing to 6.7 min.", "r²SCAN+U single point (64 atoms, 3×3×3 k-mesh, light settings): 42 s on 4 vCPUs (Intel Xeon).", "r²SCAN+U search for the lowest filling of the orbitals, 2 runs (64 atoms, 4 k-points, spin-polarised, light settings): 66 s to 4.6 min each on 4 vCPUs (Intel Xeon).", "r²SCAN+U relaxation (64 atoms, 3×3×3 k-mesh, spin-polarised, 5 steps): 37 s on 16 vCPUs (Intel Xeon).", "r²SCAN+U single point with band energies, 2 runs (64 atoms, 54 k-points, spin-polarised): 79 s (bands at 53 k-points) and 95 s (bands at 24 k-points) on 16 vCPUs (Intel Xeon).", "Together these used 3.2 vCPU-hours."]}}